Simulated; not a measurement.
{"formula": "TiMnB4", "space_group": "P6/mmm", "property": "plasma frequency and Fermi velocity", "method": {"name": "r²SCAN", "program": "The DFT code and BoltzTraP2 26.3.1", "known_error": "In our tests on 28 metals, its plasma frequencies missed the measured ones by 13% in the median and were mostly too high, most of all in the magnets Fe and FeSn, at 1.7 and 2.6 times the measured."}, "notes": ["BoltzTraP2 interpolated the bands from 1056 irreducible k-points. The sums over the Fermi surface are at 300 K, without spin–orbit coupling. The plasma frequency is Drude's, unscreened. All electrons are taken to have one mean free path λ, which isn't calculated. Correlations that make electrons heavier are left out.", "These are the figures of the magnetic order that is given, and can change much with that order.", "The remaining notes are on the crystal's structure and ground state.", "r²SCAN can give a metal moments that are too large, or that the real one lacks, and can choose the wrong order."], "values": {"plasma_frequency_eV": 2.89, "rms_fermi_velocity_1e5_m_per_s": 4.43, "resistivity_times_mean_free_path_1e-16_ohm_m2": 28.3, "lowest_plasma_frequency_eV": 2.27, "highest_plasma_frequency_eV": 3.15, "resistivity_times_mean_free_path_along_best_axis_1e-16_ohm_m2": 23.8, "resistivity_times_mean_free_path_along_worst_axis_1e-16_ohm_m2": 45.6}, "structure": {"cell": {"a": 3.015, "c": 6.215}, "sites": [["Ti", "1a", 0, 0, 0], ["Mn", "1b", 0, 0, 0.5], ["B", "4h", "1/3", "2/3", 0.2557]], "relaxed_in": "r²SCAN", "starting_structure": "a calculated one from the Open Quantum Materials Database"}, "ground_state": {"method": "r²SCAN", "program": "dft", "energy_above_hull_meV_per_atom": 2, "magnetic_order": "antiferromagnetic"}, "notes_on_the_results": {"notes": ["The plasma frequency is 3.15 eV in the ab plane and 2.27 along c, with a root mean square of 2.89. On their own k-mesh, these sums have 0.13 states per eV and atom at the Fermi level.", "The resistivity times λ is 23.8 × 10⁻¹⁶ Ω m² in the ab plane and 45.6 along c, with a harmonic mean of 28.3."]}, "run_times": {"this_property": ["r²SCAN single point with band energies, 8 runs (12 atoms, 1,024 k-points, spin-polarised): from 10 s (bands at 81 k-points) to 17 s (bands at 320 k-points) on 16 vCPUs (AMD EPYC), summing to 1.9 min.", "BoltzTraP2, band interpolation and Boltzmann transport, 4 runs (12 atoms): from 6 s (10 bands, 81 irreducible k-points) to 17 s (12 bands, 1,056 irreducible k-points) on 4 vCPUs (AMD EPYC), summing to 39 s.", "Together these used 32 vCPU-minutes."]}}